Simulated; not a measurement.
{"step": "AlH2(N(CH3)3)* → AlH2* + N(CH3)3*", "face": "D0₂₃-ZrAl₃(110)", "about": "Part of a network of reactions for the thermal atomic layer deposition of ZrAl3 on itself. The slab was cut from the crystal at rev-vdW-DF2's lattice (a = 4.007, c = 17.296 Å), and is 8.6 Å thick, with its lowest 57% of atoms held and Al outermost. In rev-vdW-DF2 it had the lowest surface energy of 26 endings of 5 low-index faces that aren't polar, each in its smallest cell, at chemical potentials midway between those of the film's equilibria with its two neighbouring solids. In rev-vdW-DF2's tests of this slab with Cl, CO and an adatom, a finer k-mesh than the energies' moved an energy of adsorption by up to 0.03 eV (1.9%), a wider cell (where the site was the same) by 0.01 eV (0.7%), and more held layers by 0.05 eV (3.6%), where the percentages are of those energies' mean size. The film is taken to be this form of the crystal, though it may grow in another, or be amorphous.", "method": "Plane-wave PAW DFT in our DFT code. rev-vdW-DF2 made the structures and vibrations, from starts that learned potentials proposed, and r²SCAN+rVV10, optB88-vdW and RPBE are single points on those structures. optB88-vdW is close kin to rev-vdW-DF2, so their agreement shows little, and RPBE has no dispersion, so it binds large fragments too weakly. A star marks what is adsorbed. Each fragment is alone in its cell on a clean face, where a film that grows is crowded and rough. Energies are electronic, with no zero-point energy unless they say so. The slab is Al66Zr18, with its lowest 48 atoms held, in a cell of 1.47 nm² by 27.5 Å, with a dipole correction. Its k-mesh is 2×2 shifted for structures and 3×3 shifted for energies, which are extrapolated from a Gaussian smearing of 0.2 eV. Each energy had a search for lower electronic states. rev-vdW-DF2's also tested for a magnet, and the other methods have spin only where it found one. Wavenumbers are with the slab held still, so by the reduced mass the stretch of a bond to one of its atoms is too low, by up to about half where that atom is much the lighter. Reactants and products are each at their lowest found, and apart, from runs that aren't among those timed here. Atoms count as bonded within 1.22 times the sum of their covalent radii plus 0.1 Å, and hollows of different stacking aren't told apart.", "search": "The learned potential PET-MAD began 18 scans and 40 guesses with the bonds half made, and refined the lowest, which it also tried at 24 other places. Another learned potential climbed from 32 copies of the lowest tops. DFT tried 4 of the lowest paths, and a lower one may exist. Moves between sites and conformers are taken to be faster than the step. One calculator jumped between all these structures, which is the likely cause of any warning on its trajectory's energy.", "known_errors": ["Against 15 barriers of small molecules on Ru, Rh, Ir and NiAl, derived from measurements (three are those of functionals that match molecular beams, one of them RPBE), the mean absolute error was 0.41 eV (46% of the mean size) in rev-vdW-DF2, 0.50 (55%) in r²SCAN+rVV10, 0.35 (39%) in optB88-vdW and 0.16 (18%) in RPBE. On average rev-vdW-DF2 put the 7 from the gas 0.56 eV (77%) too low, the 5 splittings on the surface 0.29 eV (31%) too low and the 3 recombinations 0.28 eV (22%) too high. In rev-vdW-DF2, 29 differences between them of over 0.2 eV (0.87 on average) were 58% off, and 86% had the right sign. So rev-vdW-DF2 missed our pass mark (0.2 eV and 25%, with differences under 50% off and 85% right in sign). RPBE met it. Trends between faces are barely tested. No measured case had a halogen, a precursor or a large ligand, or was on Mo or a silicide.", "In all 26 whole reactions that were checked against tabulated enthalpies (of metal halides, carbonyls and RuO₄), all four methods put the way from the gaseous precursor to the film too far uphill, by a mean 1.6 to 1.9 eV a molecule (47% to 57% of the mean size). Their spread doesn't show this error, and how it's shared among the steps is unknown.", "A random 162 steps were searched again on PET-MAD alone, about three times as hard and from another seed. In rev-vdW-DF2 its top was over 0.1 eV lower (about 14% of a typical barrier) in 24, and that much higher in 11. Only 10 of the lower ones were converged saddles that lead to the products, and those were at most 0.5 eV lower.", "As a test of the program alone, VASP made r²SCAN+rVV10 single points on the same structures for 1099 steps of smaller fragments without spin. Its barriers differed from our DFT code's by a mean 0.004 eV (0.6% of their mean size), and by at most 0.03."], "outcome": "The top is a saddle that was converged on DFT's forces, with a negative curvature along its mode. DFT relaxations from its two sides gave the structures before and after it. Those could stop at 0.05 eV/Å, so either may be a shelf and no true minimum.", "top_above_the_reactants_eV": {"rev-vdW-DF2": 0.63, "r²SCAN+rVV10": 0.77, "optB88-vdW": 0.6, "RPBE": 0.53, "range": "0.24 eV, 38% of their mean size (0.17 eV without RPBE)"}, "reaction_energy_eV": {"rev-vdW-DF2": 0.06, "r²SCAN+rVV10": 0.12, "optB88-vdW": 0.05, "RPBE": 0.08, "range": "0.07 eV, of values near zero (0.07 eV without RPBE)", "signs": "agree"}, "rates": {"about": "By transition-state theory, at kT/h over the highest in free energy of the top and the two sides, with no tunnelling, diffusion or count of equivalent paths. Where two fragments meet, a constant is per site, and is to be multiplied by both coverages. The adsorbate's atoms vibrate harmonically on a rigid slab, with imaginary modes and those under 50 cm⁻¹ raised to that, which understates the entropy of what is loosely bound.", "°C": [200, 300, 400], "forward": {"rev-vdW-DF2_zero_point_change_to_the_top_eV": -0.04, "rev-vdW-DF2_prefactor_over_the_top_at_300_°C_per_s": "1.4e+13", "log10_rate_constant_per_s": {"rev-vdW-DF2": [6.8, 7.9, 8.7], "r²SCAN+rVV10": [5.3, 6.7, 7.7], "optB88-vdW": [7.1, 8.2, 9.0], "RPBE": [7.9, 8.9, 9.6], "range": [2.6, 2.2, 1.9], "range_without_RPBE": [1.8, 1.5, 1.3]}}, "backward": {"rev-vdW-DF2_zero_point_change_to_the_top_eV": -0.01, "rev-vdW-DF2_prefactor_over_the_top_at_300_°C_per_s": "4.5e+12", "log10_rate_constant_per_s": {"rev-vdW-DF2": [6.6, 7.7, 8.4], "r²SCAN+rVV10": [5.8, 7.0, 7.8], "optB88-vdW": [6.9, 7.9, 8.6], "RPBE": [8.0, 8.8, 9.4], "range": [2.2, 1.8, 1.6], "range_without_RPBE": [1.1, 0.9, 0.8]}}}, "in_rev-vdW-DF2": {"apart": {"AlH2(N(CH3)3)*": "Al to 2 Al and 1 Zr; H to 1 Al (×2)", "AlH2*": "Al to 3 Al and 1 Zr; H to 1 Al", "N(CH3)3*": "N to 1 Al"}, "along_the_path": {"before": {"eV_against_the_top_on_the_structures_mesh": -0.63, "parting_Al1–N6_Å": 2.09, "bonded": "Al to 2 Al and 1 Zr; H to 1 Al (×2)"}, "top": {"eV_against_the_top_on_the_structures_mesh": 0.0, "parting_Al1–N6_Å": 3.02, "bonded": "Al to 3 Al and 1 Zr; H to 1 Al"}, "after": {"eV_against_the_top_on_the_structures_mesh": -0.37, "parting_Al1–N6_Å": 3.7, "bonded": "Al to 2 Al and 1 Zr; N to 1 Al; H to 1 Al"}}, "at_the_top": {"bonds_to_the_slab_Å": {"Al1–Al(s)": [2.65, 2.86, 3.13], "Al1–Zr(s)": [2.79], "H16–Al(s)": [1.73]}, "own_bonds_Å": {"C2–N6": 1.47, "N6–C7": 1.47, "N6–C11": 1.47, "Al1–H15": 1.6, "Al1–H16": 1.82}, "bader_charge_e": -0.57, "bader_charges_e": {"Al1": 0.99, "C2": 0.3, "N6": -0.98, "C7": 0.31, "C11": 0.31}, "work_function_eV": {"clean": 4.21, "with_it": 3.79}, "d_band_centre_of_the_bonded_atoms_when_clean_eV": 1.24, "largest_move_of_a_slab_atom_Å": 0.14, "wavenumbers_cm-1": "54i 42 61 77 91 137 154 194 266 270 295 311 410 414 422 432 562 570 808 1002 1008 1027 1031 1080 1082 1177 1236 1243 1350 1384 1387 1421 1424 1425 1433 1449 1450 1455 1812 2853 2859 2865 2956 2959 2991 3009 3016 3039", "structure_Å": "Al1 0.00 0.00 1.30; C2 -3.72 0.83 2.99; H3 -4.33 0.26 2.27; H4 -4.25 0.83 3.96; H5 -3.63 1.87 2.63; N6 -2.39 0.23 3.12; C7 -2.51 -1.18 3.53; H8 -3.04 -1.74 2.74; H9 -3.07 -1.28 4.48; H10 -1.51 -1.61 3.66; C11 -1.63 0.99 4.13; H12 -2.16 0.97 5.11; H13 -0.63 0.55 4.25; H14 -1.53 2.03 3.80; H15 0.51 -0.59 2.69; H16 -0.16 1.77 1.69; Zr(s) -0.06 -0.27 -1.48; Al(s) -0.57 2.30 0.09; Al(s) -2.54 0.19 -0.01; Al(s) 2.57 -0.82 -0.31"}}, "run_times": ["a search for a fragment's poses with the learned potential PET-MAD (100 atoms): 818 s on 16 vCPUs (AMD EPYC).", "a search for a step's saddles with the learned potential PET-MAD (100 atoms): 1,470 s on 16 vCPUs (Intel Xeon).", "rev-vdW-DF2 search for a saddle and its ends in our DFT code, with the learned potential PET-MAD choosing the steps, 2 runs (100 atoms): 742 to 1,258 s each on 16 vCPUs (Intel Xeon).", "rev-vdW-DF2 relaxation of a slab in our DFT code (84 atoms): 34 s on 16 vCPUs (Intel Xeon).", "rev-vdW-DF2 single point on a slab in our DFT code, with a search for lower electronic states, 3 runs (84 to 100 atoms): 20 to 694 s each on 16 vCPUs (AMD EPYC, Intel Xeon).", "r²SCAN+rVV10 single point on a slab in our DFT code, with a search for lower electronic states, 2 runs (84 to 100 atoms): 112 to 276 s each on 16 vCPUs (AMD EPYC).", "optB88-vdW single point on a slab in our DFT code, with a search for lower electronic states, 2 runs (84 to 100 atoms): 68 to 71 s each on 16 vCPUs (AMD EPYC).", "RPBE single point on a slab in our DFT code, with a search for lower electronic states, 2 runs (84 to 100 atoms): 30 to 106 s each on 16 vCPUs (AMD EPYC, Intel Xeon).", "searches for saddles and their ends with a learned potential, and not DFT (100 atoms): 38 s on one shared H100.", "rev-vdW-DF2 force constants of an adsorbate by finite differences in our DFT code, 3 runs (100 atoms): 506 to 1,512 s each on 16 vCPUs (Intel Xeon)."]}